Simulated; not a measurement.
{"formula": "TlErSe2", "space_group": "R-3m", "property": "infrared spectrum", "method": {"name": "r²SCAN+rVV10, from the harmonic vibrations at Γ and the Born charges, with the response to a field in r²SCAN", "program": "our DFT code", "known_error": "In our tests of r²SCAN on 200 measured infrared and Raman lines of 41 crystals, half of the frequencies were within 1.6% and nine in ten within 7%, soft ones worst, but no intensity was compared with a measurement; none of those tests used our PAW files with 4f in the core."}, "notes": ["By symmetry, the optical modes are A1g + Eg, seen in Raman spectra alone; and 2A2u + 2Eu, seen in infrared spectra alone.", "Only a few kinds of bond are examined in naming a mode's motion, so it may also stretch others.", "The lines are at their harmonic, transverse frequencies. Stability away from Γ wasn't calculated. Intensities are areas, averaged over directions and for a mole of the formula as it's written. A relative one has the largest as 100, and is null where symmetry forbids the line. Brackets give the direction of the field that is absorbed. Only the main shares of the kinetic energy are given.", "The values leave out spin–orbit coupling.", "The remaining notes are on the crystal's structure and ground state.", "Er is calculated as trivalent, with its 4f electrons held in the core, so their moment and levels are left out. Its PAW file is pslibrary's, regenerated with an added f projector that was set by agreement with VASP.", "The gap in r²SCAN+rVV10 is typically 20 to 30% too narrow, by our tests.", "With spin–orbit coupling a gap in r²SCAN+rVV10 is usually too narrow, so it needn't be nearer the real one than the gap without.", "The ground state's values with spin–orbit coupling are our DFT code's without it, plus the changes that VASP finds in r²SCAN, since our DFT code can't add it with our PAW files that hold 4f electrons in the core."], "caution": "The crystal's structure or ground state is in some doubt; see the notes after the results.", "structure": {"cell": {"a": 4.091, "c": 23.101}, "sites": [["Tl", "3a", 0, 0, 0], ["Er", "3b", 0, 0, 0.5], ["Se", "6c", 0, 0, 0.2346]], "relaxed_in": "r²SCAN+rVV10", "starting_structure": "a calculated one from the Materials Project"}, "values": {"infrared_active_lines": 4, "strongest_line_cm-1": 127, "its_intensity_km_per_mol": 634, "total_intensity_km_per_mol": 976, "highest_polar_longitudinal_frequency_cm-1": 201, "lines": [{"frequency_cm-1": 44, "symmetry": "Eu (⊥ c)", "relative_intensity": 4, "raman_active": false, "kinetic_energy": "Tl 61%, Er 25%"}, {"frequency_cm-1": 67, "symmetry": "A2u (∥ c)", "relative_intensity": 23, "raman_active": false, "kinetic_energy": "Tl 59%, Se 32%"}, {"frequency_cm-1": 127, "symmetry": "Eu (⊥ c)", "relative_intensity": 100, "raman_active": false, "kinetic_energy": "Se 56%, Er 44%", "motion": "stretches Er–Se"}, {"frequency_cm-1": 134, "symmetry": "Eg", "relative_intensity": null, "raman_active": true, "kinetic_energy": "Se 100%"}, {"frequency_cm-1": 166, "symmetry": "A2u (∥ c)", "relative_intensity": 28, "raman_active": false, "kinetic_energy": "Er 60%, Se 38%", "motion": "stretches Er–Se"}, {"frequency_cm-1": 169, "symmetry": "A1g", "relative_intensity": null, "raman_active": true, "kinetic_energy": "Se 100%"}]}, "ground_state": {"method": "r²SCAN+rVV10", "program": "our DFT code", "energy_above_hull_meV_per_atom": 0, "magnetic_order_without_4f_moments": "none"}, "notes_on_the_results": {"notes": ["The Born charges, as means over directions and each element's atoms, are 2.21 for Tl, 3.71 for Er and −2.96 for Se. A line's dipole needn't follow from the mean Born charges, since their principal values run from 1.68 to 3.25 for Tl and from 2.77 to 4.19 for Er.", "The remaining notes are on the crystal's structure and ground state.", "The ground state's band edges weren't searched for again with spin–orbit coupling, so its gap with that may be too wide."]}, "run_times": {"this_property": ["Our DFT code, r²SCAN+rVV10 finite-difference Γ-point phonons with their ground state (4 atoms, 196 k-points): 70 s on 16 vCPUs (Intel Xeon).", "Our DFT code, r²SCAN DFPT permittivity and Born charges with their ground state (4 atoms, 196 k-points, 256-point k-mesh for the field's response in a reduced basis, 2,376-point k-mesh for the sum of the electric susceptibility): 2.6 min on 4 vCPUs (AMD EPYC).", "Together these used 29 vCPU-minutes."]}}